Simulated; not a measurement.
{"formula": "CaMgGe", "space_group": "Pnma", "property": "point defect", "of": {"defect": "Ge vacancy"}, "method": {"name": "HSE06 supercell at one k-point, with the atoms held where r²SCAN left them after a search in PBEsol, and corrected for its size", "program": "VASP 6.6.1, with our DFT code for the band gap and the permittivities, our DFT code for the step to the valence-band top, and pydefect 0.10.1 for the correction", "known_error": "Seven anion vacancies' levels were 0.5 eV from measured ones on average. Any check of this hybrid's levels against measurement, here or in the notes, used r²SCAN's step from the supercell's highest filled level to the valence-band top. None was repeated with the hybrid's own step, which is used here. That step is calculated in our DFT code, and is taken to be the same in VASP."}, "notes": ["Charges from +4 to 0 were calculated, in a supercell of 48 atoms whose images lie 11.2 Å apart. There, at one mean-value k-point, away from Γ, VASP relaxed nine defect structures with PBEsol, and then, with r²SCAN, the best at each charge that the defect held. A relaxation stops, often at its first step in the second functional, once it is predicted to gain under 4 meV more in the first or 8 meV in the second, and that gain is counted. One that runs out of steps may have up to 50 meV left. The size correction (after Kumagai and Oba) uses a static permittivity of 24 to 28 by axis, from our DFT code's perturbation theory with r²SCAN. That functional gives this crystal a direct gap of only 0.28 eV, so the permittivity is a rough one, from a coarse k-mesh that avoids the points of high symmetry."], "caution": "Some of these results are doubtful; see the notes after them.", "values": {"host_band_gap_eV": 0.29, "stable_charges": [1, 0], "further_charges_may_be_stable": true, "transition_levels": [{"charges": "+1/0", "above_valence_band_eV": null, "below_conduction_band_eV": null}]}, "structure": {"cell": {"a": 7.5, "b": 4.439, "c": 8.33}, "sites": [["Ca", "4c", 0.0197, 0.25, 0.1805], ["Mg", "4c", 0.1428, 0.25, 0.5634], ["Ge", "4c", 0.2691, 0.25, 0.8856]], "relaxed_in": "r²SCAN", "starting_structure": "a calculated one from the Materials Project"}, "ground_state": {"method": "r²SCAN", "program": "our DFT code", "energy_above_hull_meV_per_atom": 0, "magnetic_order": "none"}, "notes_on_the_results": {"notes": ["VASP then ran HSE06 on three of the defect's structures and on the perfect cell, with the atoms held. Those are the states that were stable in r²SCAN or might become so, and the hybrid hasn't tested any other charge. The valence-band top is the perfect cell's highest level, moved by HSE06's own step from its k-point to the true top, and the gap of 0.3 eV is HSE06's by our DFT code. The step from the perfect cell's highest filled level to the valence-band top is 0.40 eV, by two HSE06 runs in our DFT code on r²SCAN's structures: the perfect supercell at its one k-point, and the crystal's own cell on a k-mesh. Having only one k-point shifts that level, usually downwards through the exact exchange, and counting the step from it cancels that error.", "As the Fermi level rises through the gap, the defect's charge goes from +1 to 0. (+1/0) isn't settled: at a charge of 0, a further electron may well be held like the one before it, but this method can't show by how much. It isn't known whether the defect can turn negative.", "Counting from the valence-band top, the study from r²SCAN's energies, in the same gap, has (+1/0) not settled.", "At a charge of +1, with one unpaired electron and 33% of the atoms' spin on two Mg and two Ca, its 4 nearest Mg (at first 2.75 to 2.85 Å away) move by under 0.05 Å on average, and its 5 nearest Ca (at first 3.09 to 3.22 Å away) move about 0.1 Å outwards.", "These further numbers aren't settled. By HSE06's own states, at +2, +1 and 0, (+1/0) lies 0.00 eV inside the conduction band. The energy of so spread an electron depends on the cell. At its one k-point, the perfect crystal's lowest empty level lies 0.25 eV above the conduction-band bottom, and the electron gains up to 0.12 eV by exchange with itself.", "The remaining notes are on the crystal's structure and ground state.", "Learned potentials relaxed some other structures of this formula and put them higher, and DFT didn't calculate them, so one may still be lower.", "In r²SCAN, a gap as narrow as this crystal's is often half the real one, or less."]}, "run_times": {"this_property": ["Our DFT code, r²SCAN single point (12 atoms, 45 k-points): 7 s on 4 vCPUs (AMD EPYC).", "Our DFT code, HSE06 single point with band energies, 2 runs (12 atoms, 54 k-points, bands at 4 k-points): 96 s to 2.0 min each on 16 vCPUs (AMD EPYC).", "Our DFT code, r²SCAN single point with band energies (12 atoms, 72 k-points, bands at 4 k-points): 12 s on 4 vCPUs (AMD EPYC).", "Our DFT code, r²SCAN DFPT permittivity and Born charges with their ground state (12 atoms, 45 k-points): 3.3 min on 16 vCPUs (AMD EPYC).", "Our DFT code, r²SCAN DFPT Γ-point phonons with their ground state (12 atoms, 45 k-points): 9.2 min on 16 vCPUs (AMD EPYC).", "pydefect, finite-size charge corrections, 11 runs: 2 to 4 s each on 4 vCPUs, summing to 32 s.", "Our DFT code, HSE06 single point of the perfect supercell for the step to the valence-band top (48 atoms, 1 k-point): 34 s on 16 vCPUs (Intel Xeon).", "Our DFT code, HSE06 single point with band edges for the step to the valence-band top (12 atoms, 72 k-points): 39 s on 16 vCPUs (Intel Xeon).", "Its runs, timed or not, include those on the perfect crystal, and the semilocal search for the defect's structures."]}}